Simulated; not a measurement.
{"formula": "Tl3Nd2DySe6", "space_group": "C2/m", "property": "band gap", "method": {"name": "HSE06, without phonons or spin–orbit coupling, but for the values that name the coupling", "program": "our DFT code", "known_error": "In our tests on six semiconductors with 4f electrons in the core, HSE06's gap was narrower than the measured one, mostly an edge of absorption, by 0.35 eV on average and by up to 0.6."}, "notes": ["Real 4f levels can lie within the gap, and absorb light below it.", "Coordinates of k are in the reciprocal axes of the conventional cell.", "The remaining notes are on the crystal's structure and ground state.", "Nd and Dy are calculated as trivalent, with their 4f electrons held in the core, so those moments and levels are left out. Their PAW files are pslibrary's, regenerated with an added f projector that was set by agreement with VASP.", "The ground state's values with spin–orbit coupling are our DFT code's without it, plus the changes that VASP finds in r²SCAN, since our DFT code can't add it with our PAW files that hold 4f electrons in the core."], "structure": {"cell": {"a": 7.325, "b": 12.683, "c": 8.053, "beta": 107.64}, "sites": [["Tl", "2a", 0, 0, 0], ["Tl", "4g", 0, 0.3314, 0], ["Nd", "4h", 0, 0.1665, 0.5], ["Dy", "2d", 0, 0.5, 0.5], ["Se", "4i", 0.2463, 0, 0.7125], ["Se", "8j", 0.2323, 0.3378, 0.7101]], "relaxed_in": "r²SCAN+rVV10", "starting_structure": "a calculated one from the Alexandria database"}, "values": {"band_gap_eV": 1.66, "gap_type": "indirect", "valence_top_at": "zone-boundary point k = (0, 0, 0.5)", "conduction_bottom_at": "zone-boundary point k = (0.5, 0.5, −0.5)", "least_direct_gap_eV": 2.25, "least_direct_gap_at": "zone-boundary point k = (0, 0, 0.5)", "band_gap_with_spin_orbit_eV": 1.62, "least_direct_gap_with_spin_orbit_eV": 2.09}, "ground_state": {"method": "r²SCAN+rVV10", "program": "our DFT code", "energy_above_hull_meV_per_atom": 2, "band_gap_eV": 1.35, "band_gap_with_spin_orbit_eV": 1.32, "magnetic_order_without_4f_moments": "none"}, "notes_on_the_results": {"notes": ["The gap with spin–orbit coupling is HSE06's, less the 0.04 eV that the coupling takes from the gap in VASP's r²SCAN on this structure. That is only an estimate. The least direct gap with it is estimated in the same way. The coupling can't be added in our DFT code, since our PAW files with 4f electrons in the core are only scalar-relativistic."]}, "run_times": {"this_property": ["Our DFT code, HSE06 single point with band energies (12 atoms, 45 k-points, bands at 7 k-points): 11 min on 16 vCPUs (Intel Xeon)."]}}